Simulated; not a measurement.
{"material": "amorphous SiO₂/largely crystalline HfO₂ with an oxide layer of 75% V and 25% Ti", "family": "dipole layers between amorphous silica and largely crystalline hafnia", "design": {"dopant": "V", "codopant": "Ti", "share": 25}, "added_cations_1e14_per_cm2": {"Ti": 1.81, "V": 5.44}, "method": "Learned potentials made this structure. NEP89 quenched the two films, and PET-MAD relaxed them, and then, with every mass set to 25 u, melted the middle of the stack at 5000 K, held it at 3200 K for 4.5 ps, cooled it to 1400 K in 9 ps and then to 100 K, and relaxed it. r²SCAN at 500 eV (PAW, Γ point, dipole correction) then relaxed it for up to 12 steps, towards 0.12 eV/Å. Atoms tagged 0 stayed where the potentials put them, and those tagged 2 moved as one body. The undoped stacks' and crystalline oxides' values were calculated beforehand in the DFT code, with the same PAW files. A threshold shift is the vacuum step of a blank, which is the same stack with a layer of HfO₂, less this stack's.", "check_against_measurements": "This method missed its check: for six elements, differences between mean shifts were 0.32 V off, where 0.25 was allowed and predicting no change gives 0.44. That supports a large change's direction, and not its size. The other quantities are unchecked. Measured with Ti alone, in other stacks: about +0.25 V for 1 nm of its oxide (Maeng et al., Applied Physics Letters 96, 082905, 2010). No measured shift was compared for V.", "limits": "There is no silicon channel, gate metal or fixed charge, and the layer was put at the interface by hand. The potentials have no explicit long-range electrostatics. PET-MAD's energies favour large dipoles more than r²SCAN's do, so it probably exaggerates differences between layers. The slab's free faces can set its gap. The melt's height is fixed by an assumed volume for each oxide, which the added thickness mostly repeats.", "note": "This is one small glass. Its step scatters from glass to glass by 0.6 to 1.2 V, depending on the layer, so only the mean of many is a prediction. A state's shares are as the DFT code divides it among the atoms, and another division would give other shares.", "zero_of_the_shifts": "The blank only adds HfO₂ to HfO₂, which should shift nothing, yet its vacuum step lies 0.26 ± 0.05 V from that of the stack with no layer, for an unknown cause. So the zero of these shifts is unsure by about that much, and those from the blank were mostly more negative than the measured ones. This layer's mean shift is negative from the blank and positive from the stack with no layer, so the calculation doesn't show which way it moves a threshold.", "threshold_shift_of_all_cells_V": {"mean": -0.222, "standard_error": 0.061, "cells": 125, "mean_from_the_stack_with_no_layer": 0.061}, "r2SCAN": {"vacuum_step_hafnia_less_silica_eV": -1.593, "slab_gap_eV": 1.789, "highest_filled_state_shares": {"O": 0.94, "Si": 0.0, "Hf": 0.04, "Ti": 0.01, "V": 0.01}, "lowest_empty_state_shares": {"O": 0.23, "Si": 0.0, "Hf": 0.02, "Ti": 0.0, "V": 0.74}, "threshold_shift_V": 0.093, "largest_force_left_eV_per_angstrom": 0.082, "dopants": {"Ti": {"effective_coordination_number": 4.79, "oxygen_bond_angstrom": 1.898, "share_of_its_oxygens_on_Si": 0.0, "share_of_its_oxygens_on_Hf": 0.7}, "V": {"effective_coordination_number": 3.92, "oxygen_bond_angstrom": 1.725, "share_of_its_oxygens_on_Si": 0.18, "share_of_its_oxygens_on_Hf": 0.45}}, "Si_O_Si_bridges": 45, "oxygens_on_one_Si": 6, "O_O_bonds": 0}, "structure_from_the_learned_potentials": {"cell_angstrom": [10.5, 10.5, 30.0], "elements": "O Si O O O O Si O O O Si O O O Si O O Si O Si O Si O O O Si O Si Si O Si Si O O O O Si O O O O O Si O O O O O Si Si Si Si O O O O O O O O Si O O Si Si Si O O Si O Si O O Hf O Hf Hf Hf Hf O Hf O Hf Hf O O Hf O Hf O Hf O Hf O O Hf O O O Hf O Hf O O O O O O O O O O Hf O O O O O O O O O O O Hf Hf Hf O Hf O O Hf O O O O Hf O Hf O Hf O O O O O O Ti O Ti O O O O V O O V V O V O O V V O O O O O O", "tags": "010100001001101001000101011101000010001111011110110101011011111010010011112211221221121212112222111112212221122121222111122212211112121112222121111111111111111111111111111", "positions_angstrom": [[2.121, 7.28, 5.263], [6.356, 9.314, 9.839], [10.264, 1.556, 7.998], [4.169, 2.302, 13.936], [2.691, 8.242, 7.752], [8.355, 8.876, 6.818], [4.831, 10.38, 6.147], [0.05, 10.174, 6.037], [6.007, 0.604, 16.978], [6.27, 8.581, 8.386], [0.687, 0.964, 6.774], [2.367, 8.957, 11.288], [1.287, 2.613, 10.062], [10.127, 7.461, 5.634], [1.606, 7.533, 11.387], [0.096, 8.623, 8.05], [5.405, 4.219, 6.413], [5.313, 4.806, 10.096], [1.073, 3.748, 7.603], [0.381, 2.865, 8.757], [3.674, 9.359, 5.568], [8.985, 4.018, 10.628], [3.021, 3.514, 5.74], [7.376, 8.228, 10.527], [0.8, 4.905, 5.279], [4.246, 3.788, 14.571], [5.655, 3.913, 15.35], [4.876, 1.085, 13.199], [0.868, 6.426, 5.847], [9.282, 9.576, 13.096], [1.425, 3.586, 6.028], [3.498, 0.993, 8.369], [4.831, 1.484, 5.673], [4.603, 10.494, 7.739], [6.02, 1.592, 12.172], [6.742, 6.724, 6.656], [9.913, 8.779, 6.588], [4.023, 2.496, 7.972], [3.291, 0.62, 9.907], [2.142, 3.687, 12.346], [8.078, 2.694, 10.984], [8.43, 5.538, 10.537], [6.857, 8.356, 6.9], [3.813, 4.737, 10.676], [2.435, 6.397, 12.165], [9.59, 3.744, 9.168], [6.059, 5.89, 11.095], [1.055, 6.288, 7.466], [3.149, 4.947, 12.137], [7.466, 6.714, 11.161], [1.317, 7.613, 8.356], [9.433, 7.92, 13.083], [0.813, 2.128, 5.625], [0.171, 7.69, 12.076], [2.126, 0.716, 7.517], [3.749, 0.267, 12.4], [0.575, 1.46, 12.274], [6.137, 9.443, 5.904], [5.849, 3.237, 10.041], [1.385, 7.094, 9.855], [3.584, 9.97, 11.025], [10.178, 3.933, 11.723], [4.205, 4.868, 13.352], [5.452, 5.758, 7.026], [6.654, 1.959, 10.729], [3.242, 7.932, 6.235], [4.287, 6.706, 6.42], [4.92, 9.17, 10.587], [4.372, 2.923, 6.428], [5.309, 5.519, 8.633], [0.938, 2.914, 11.636], [8.111, 7.112, 12.586], [4.278, 2.063, 20.406], [0.811, 5.837, 19.304], [2.551, 3.435, 22.716], [4.301, 4.85, 23.202], [7.91, 5.861, 19.429], [9.528, 3.07, 20.626], [4.301, 10.097, 23.215], [6.055, 5.962, 22.921], [6.035, 8.642, 20.587], [9.55, 3.432, 22.72], [0.801, 4.847, 23.202], [4.277, 5.901, 19.335], [9.073, 0.289, 16.518], [2.55, 0.71, 22.919], [9.595, 8.457, 20.558], [4.3, 8.723, 24.687], [2.668, 8.475, 20.618], [7.797, 3.474, 24.674], [4.398, 1.086, 18.519], [4.299, 4.582, 21.055], [9.552, 2.181, 24.304], [2.55, 8.683, 22.732], [4.297, 3.478, 24.672], [0.802, 10.095, 23.215], [7.759, 4.547, 21.081], [6.508, 2.147, 18.937], [4.774, 5.697, 17.238], [2.091, 3.571, 17.2], [8.997, 7.977, 16.776], [7.803, 4.847, 23.205], [0.8, 6.281, 24.732], [7.832, 9.964, 21.104], [4.301, 1.038, 24.732], [6.048, 3.437, 22.718], [6.048, 8.685, 22.732], [0.843, 4.547, 20.994], [7.807, 7.387, 20.824], [0.802, 1.037, 24.734], [0.804, 3.476, 24.672], [7.552, 5.68, 17.319], [2.551, 7.428, 24.311], [2.215, 1.939, 18.667], [7.806, 6.281, 24.735], [9.551, 0.704, 22.924], [6.053, 0.71, 22.921], [0.763, 9.931, 21.012], [6.926, 6.814, 15.208], [9.683, 7.288, 14.534], [0.804, 1.994, 20.683], [9.552, 5.96, 22.917], [9.549, 8.681, 22.73], [4.301, 6.282, 24.731], [5.975, 3.264, 20.652], [7.8, 10.095, 23.217], [6.051, 2.185, 24.302], [2.718, 4.461, 19.076], [2.535, 3.145, 20.587], [7.666, 1.984, 21.084], [9.453, 4.427, 19.213], [2.552, 2.186, 24.301], [5.956, 10.35, 19.427], [2.55, 5.962, 22.916], [9.605, 6.978, 19.098], [2.572, 7.026, 19.083], [6.194, 3.737, 17.214], [7.801, 1.036, 24.737], [9.552, 7.428, 24.311], [0.801, 8.723, 24.687], [6.053, 7.43, 24.313], [4.392, 2.875, 17.582], [7.796, 8.722, 24.688], [4.422, 7.302, 20.772], [8.012, 2.822, 16.719], [0.815, 7.415, 20.844], [8.772, 4.855, 15.053], [1.152, 0.46, 19.449], [9.188, 1.332, 19.261], [6.014, 6.937, 16.933], [0.966, 5.137, 17.441], [8.188, 9.424, 18.843], [4.315, 9.696, 21.213], [6.744, 0.463, 9.944], [9.272, 9.394, 17.542], [6.073, 4.65, 19.169], [0.323, 2.516, 16.617], [5.022, 10.203, 16.013], [8.516, 6.331, 15.565], [6.095, 7.277, 18.851], [9.316, 1.989, 16.087], [5.224, 8.528, 16.43], [5.446, 0.063, 14.325], [7.591, 0.802, 19.749], [10.235, 0.523, 13.527], [2.931, 3.951, 15.491], [0.242, 9.545, 18.49], [9.247, 1.781, 14.344], [2.749, 10.096, 19.296], [3.575, 0.209, 16.702], [0.826, 0.042, 14.55]]}, "structure_after_r2SCAN": {"cell_angstrom": [10.5, 10.5, 30.0], "elements": "O Si O O O O Si O O O Si O O O Si O O Si O Si O Si O O O Si O Si Si O Si Si O O O O Si O O O O O Si O O O O O Si Si Si Si O O O O O O O O Si O O Si Si Si O O Si O Si O O Hf O Hf Hf Hf Hf O Hf O Hf Hf O O Hf O Hf O Hf O Hf O O Hf O O O Hf O Hf O O O O O O O O O O Hf O O O O O O O O O O O Hf Hf Hf O Hf O O Hf O O O O Hf O Hf O Hf O O O O O O Ti O Ti O O O O V O O V V O V O O V V O O O O O O", "tags": "010100001001101001000101011101000010001111011110110101011011111010010011112211221221121212112222111112212221122121222111122212211112121112222121111111111111111111111111111", "positions_angstrom": [[2.121, 7.28, 5.263], [6.409, 9.359, 9.822], [10.264, 1.556, 7.998], [4.344, 2.405, 13.949], [2.691, 8.242, 7.752], [8.355, 8.876, 6.818], [4.831, 10.38, 6.147], [0.05, 10.174, 6.037], [6.382, 0.597, 17.126], [6.27, 8.581, 8.386], [0.687, 0.964, 6.774], [2.476, 8.98, 11.34], [1.29, 2.617, 10.068], [10.127, 7.461, 5.634], [1.641, 7.599, 11.404], [0.096, 8.623, 8.05], [5.405, 4.219, 6.413], [5.353, 4.863, 10.123], [1.073, 3.748, 7.603], [0.381, 2.865, 8.757], [3.674, 9.359, 5.568], [9.035, 4.069, 10.64], [3.021, 3.514, 5.74], [7.461, 8.289, 10.496], [0.8, 4.905, 5.279], [4.411, 3.859, 14.655], [5.843, 4.03, 15.405], [4.999, 1.126, 13.261], [0.868, 6.426, 5.847], [9.268, 9.759, 13.063], [1.425, 3.586, 6.028], [3.498, 0.993, 8.369], [4.831, 1.484, 5.673], [4.603, 10.494, 7.739], [6.145, 1.58, 12.21], [6.742, 6.724, 6.656], [9.913, 8.779, 6.588], [4.023, 2.496, 7.972], [3.33, 0.636, 9.923], [2.201, 3.714, 12.357], [8.116, 2.757, 10.993], [8.525, 5.608, 10.574], [6.857, 8.356, 6.9], [3.88, 4.842, 10.767], [2.392, 6.426, 12.216], [9.61, 3.771, 9.174], [6.146, 5.955, 11.078], [1.055, 6.288, 7.466], [3.175, 5.008, 12.212], [7.547, 6.788, 11.161], [1.317, 7.613, 8.356], [9.462, 8.105, 13.053], [0.813, 2.128, 5.625], [0.2, 7.859, 12.056], [2.126, 0.716, 7.517], [3.868, 0.316, 12.446], [0.63, 1.531, 12.342], [6.137, 9.443, 5.904], [5.861, 3.282, 10.104], [1.415, 7.149, 9.873], [3.668, 10.02, 11.066], [10.232, 3.979, 11.729], [4.195, 4.961, 13.468], [5.452, 5.758, 7.026], [6.701, 1.998, 10.746], [3.242, 7.932, 6.235], [4.287, 6.706, 6.42], [5.001, 9.22, 10.615], [4.372, 2.923, 6.428], [5.309, 5.519, 8.633], [0.987, 2.958, 11.642], [8.167, 7.229, 12.598], [4.713, 2.048, 20.633], [1.242, 5.834, 19.604], [2.957, 3.39, 22.993], [4.708, 4.804, 23.479], [8.35, 5.793, 19.649], [9.977, 3.046, 20.906], [4.707, 10.051, 23.492], [6.462, 5.916, 23.198], [6.402, 8.62, 20.866], [9.956, 3.386, 22.997], [1.207, 4.801, 23.479], [4.693, 5.904, 19.622], [9.251, 0.386, 16.787], [2.957, 0.664, 23.196], [9.944, 8.364, 20.889], [4.706, 8.677, 24.964], [3.059, 8.464, 20.886], [8.203, 3.428, 24.951], [4.91, 1.083, 18.759], [4.723, 4.545, 21.324], [9.958, 2.135, 24.581], [2.957, 8.638, 23.009], [4.704, 3.432, 24.95], [1.208, 10.049, 23.492], [8.177, 4.489, 21.336], [6.952, 2.052, 19.26], [5.166, 5.72, 17.462], [2.41, 3.582, 17.449], [9.682, 8.038, 17.003], [8.209, 4.802, 23.482], [1.207, 6.236, 25.01], [8.22, 9.895, 21.381], [4.708, 0.993, 25.009], [6.454, 3.391, 22.995], [6.455, 8.639, 23.009], [1.257, 4.509, 21.272], [8.15, 7.311, 21.04], [1.208, 0.992, 25.01], [1.21, 3.43, 24.949], [7.886, 5.847, 17.606], [2.958, 7.383, 24.588], [2.651, 1.983, 18.915], [8.213, 6.235, 25.012], [9.957, 0.658, 23.201], [6.46, 0.664, 23.198], [1.111, 9.866, 21.127], [7.3, 6.978, 15.523], [9.795, 7.599, 14.535], [1.26, 1.968, 20.954], [9.959, 5.914, 23.194], [9.956, 8.635, 23.007], [4.707, 6.237, 25.008], [6.416, 3.248, 20.905], [8.206, 10.049, 23.494], [6.458, 2.14, 24.579], [3.132, 4.466, 19.334], [2.976, 3.134, 20.843], [8.095, 1.923, 21.405], [9.886, 4.402, 19.482], [2.958, 2.14, 24.578], [6.467, 10.254, 19.617], [2.956, 5.916, 23.194], [10.036, 6.954, 19.386], [2.987, 7.043, 19.357], [6.448, 3.953, 17.262], [8.208, 0.99, 25.014], [9.959, 7.382, 24.588], [1.208, 8.677, 24.964], [6.459, 7.385, 24.59], [4.879, 2.878, 17.814], [8.203, 8.676, 24.965], [4.792, 7.259, 21.102], [8.283, 2.978, 16.904], [1.234, 7.365, 21.147], [9.356, 5.157, 15.476], [1.641, 0.489, 19.642], [9.609, 1.412, 19.538], [6.346, 7.064, 17.212], [1.365, 5.162, 17.719], [9.015, 9.46, 19.189], [4.73, 9.687, 21.475], [6.784, 0.517, 9.922], [9.868, 9.537, 17.709], [6.483, 4.639, 19.403], [0.599, 2.548, 16.852], [5.312, 10.264, 16.182], [8.958, 6.657, 15.803], [6.335, 7.373, 19.105], [9.572, 2.073, 16.324], [5.491, 8.587, 16.6], [5.548, 0.158, 14.454], [8.054, 0.785, 20.049], [10.31, 0.604, 13.599], [3.197, 3.924, 15.716], [0.942, 9.939, 18.207], [9.481, 1.866, 14.585], [3.219, 10.114, 19.584], [3.937, 0.279, 16.992], [0.913, -0.024, 14.524]]}, "run_times": ["melt and quench of 2 cells with the learned potential PET-MAD, 64 runs (171 atoms): 2,806 to 5,474 s each on 4 vCPUs (AMD EPYC, Intel Xeon).", "r²SCAN relaxation, 127 runs (171 atoms): 115 to 875 s each on 16 vCPUs (AMD EPYC, Intel Xeon).", "HSE06 single point, 4 runs (171 atoms): 516 to 1,240 s each on 16 vCPUs (AMD EPYC, Intel Xeon)."]}